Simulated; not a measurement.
{"formula": "Ba2LaSbO6", "space_group": "R-3", "property": "point defect", "of": {"defect": "Zr on La's site"}, "method": {"name": "r²SCAN supercell at one k-point, searched from several starting structures in PBEsol, corrected for its size, and set against HSE06's band edges", "program": "VASP 6.6.1, with our DFT code for the band edges and the permittivity, and pydefect 0.10.1 for the correction", "known_error": "Twenty donors' levels were 0.15 eV from measured ones on average, but the seven deeper than 0.1 eV were 0.4 off and the worst 1.4; formation energies were 0.5 eV off for Schottky and Frenkel pairs, nearly all in halides, and a like calculation of neutral oxygen vacancies was 0.8 eV off."}, "notes": ["Charges from +1 to −3 were calculated, in a supercell of 60 atoms whose images lie 10.5 Å apart. There, at one mean-value k-point, away from Γ, VASP relaxed 14 defect structures with PBEsol, and then, with r²SCAN, the best at each charge that the defect held. A relaxation stops, often at its first step in the second functional, once it is predicted to gain under 4 meV more in the first or 8 meV in the second, and that gain is counted. One that runs out of steps may have up to 50 meV left. The size correction (after Kumagai and Oba) uses a static permittivity of 20 to 27 by axis.", "The remaining notes are on the crystal's structure and ground state.", "The gap in r²SCAN is typically 20 to 30% too narrow, by our tests."], "caution": "Some of these results are doubtful; see the notes after them.", "structure": {"cell": {"a": 6.14, "c": 14.852}, "sites": [["Ba", "6c", 0, 0, 0.2517], ["La", "3a", 0, 0, 0], ["Sb", "3b", 0, 0, 0.5], ["O", "18f", 0.031, 0.4669, 0.2441]], "relaxed_in": "r²SCAN", "starting_structure": "a calculated one from the Materials Project"}, "values": {"host_band_gap_eV": 5.85, "stable_charges": [1, -1, -3], "further_charges_may_be_stable": true, "transition_levels": [{"charges": "+1/-1", "above_valence_band_eV": 4.33, "below_conduction_band_eV": 1.53}, {"charges": "-1/-3", "above_valence_band_eV": 4.38, "below_conduction_band_eV": 1.48}], "formation_energy_with_fermi_level_at_valence_band_top_eV": {"+1": -2.7, "-1": 5.95, "-2": 10.88, "-3": 14.7}, "formation_energy_with_fermi_level_in_mid_gap_eV": 0.23, "growth_for_these_energies": {"favours_the_defect": "most", "chemical_potentials_from_elements_at_0_K_eV": {"Zr": -6.52, "La": -5.67}, "in_equilibrium_with": ["solid La₃SbO₇ from the Materials Project", "solid Ba₂Sb₂O₅ from the Materials Project", "solid BaZrO₃ from the Materials Project", "solid Ba₈Zr₃Sb₄O₂₄ from the Materials Project"]}}, "ground_state": {"method": "r²SCAN", "program": "our DFT code", "energy_above_hull_meV_per_atom": 0, "magnetic_order": "none"}, "notes_on_the_results": {"notes": ["Aligned by the mean electrostatic potential, HSE06's valence-band top lies 0.77 eV below r²SCAN's, and its conduction-band bottom 0.24 eV above r²SCAN's, whose gap is 4.85 eV with the supercell's settings. These values leave out spin–orbit coupling, which hardly changes the ground state's gap. Unless it is said below, a deep level stays put while those edges move, so its depth changes by that edge's shift.", "The level (+1/−1) takes more than one electron at once, but there the charge 0 lies 0.01 eV higher with its electron self-trapped (and its self-interaction taken out), so near that a negative U isn't shown. The level (−1/−3) takes more than one electron at once (negative U), and there the charge −2 lies 0.55 eV higher.", "At a charge of +1, it has 6 O at 2.15 Å, where La had 6 O at 2.37 Å. At a charge of −1, it has 6 O at 1.91 to 2.19 Å, where La had 6 O at 2.37 Å. At a charge of −3, it has 6 O at 1.94 to 2.24 Å, where La had 6 O at 2.37 Å, and 4 O atoms have moved 0.6 to 0.7 Å off their sites.", "The following capture's numbers are only for information, and aren't settled, since one of its two states is never stable. At a charge of 0 the defect can capture a hole from the valence-band top, which frees 4.33 eV. The atoms then move, by 3.4 amu^½ Å in mass-weighted distance, and give 1.62 eV to phonons, so the emission peaks at 2.72 eV. Of that relaxation, 0.37 eV is the correction for the cell's size, mostly for the ions' polarisation beyond it. The motion and its forces are only those within the cell. By the forces that set off that motion, the phonons' mean energy is 63 meV, and so the Huang–Rhys factor is 26. That makes the band 0.75 eV wide at half its height in the cold, and 0.82 eV at 300 K. The two states' parabolas cross 1.1 eV up, which is the classical barrier to capture without light. Any error in HSE06's gap passes into these energies. This capture is at the level (+1/0), 4.33 eV above the valence-band top and 1.52 eV below the conduction-band bottom. That isn't among the levels above, since the state at a charge of 0 misses being stable by 0.01 eV where it comes nearest. In that state the electron traps itself. 30% of its orbital is on one Sb, with 51% in all on five O nearby. The Sb's 6 bonds to O, of 1.98 to 2.13 Å, change by between −0.01 and +0.37 Å.", "Where Zr has a partly filled d or f shell, its levels are less sure, since r²SCAN misplaces such a shell. Much of the conduction-band bottom lies on La, whose 4f levels r²SCAN misplaces, so the defect's levels are less sure than usual.", "With the Fermi level at the valence-band top, the formation energy is 1.63 eV at a charge of 0. By these runs that charge is never stable.", "O₂ is taken as no richer than at 1000 K and 1 bar, and all else is at 0 K. With the Fermi level less than 2.70 eV above the valence-band top, or less than 0.95 eV below the conduction-band bottom, its energy is below zero, so it would form until it had pushed the Fermi level back.", "By this method, the last two electrons at a charge of −3 leave the spin as it was, and this Zr's bonds about as long. So they may be a pair that the perfect crystal would trap too, which wasn't calculated, and that charge may not be the defect's own. Only the nearest neighbours are listed, so longer bonds may be left out. HSE06 often makes so wide a gap too narrow, by a few tenths of an eV or, in the widest, by over 2 eV, so levels may lie further from one edge or both than is given, and one just inside the true gap may be missed. The edges' error also passes into the formation energies of charged states, and of those with a shallow or localised carrier."]}, "run_times": {"this_property": ["Our DFT code, r²SCAN single point (10 atoms, 4×4×4 k-mesh): 7 s on 4 vCPUs (AMD EPYC).", "Our DFT code, HSE06 single point with band energies (10 atoms, 3×3×3 k-mesh, bands at 1 k-point): 16 s on 16 vCPUs (AMD EPYC).", "Our DFT code, r²SCAN single point with band energies (10 atoms, 5×5×5 k-mesh, bands at 4 k-points): 10 s on 4 vCPUs (AMD EPYC).", "Our DFT code, r²SCAN DFPT Γ-point phonons, permittivity and Born charges with their ground state (10 atoms, 4×4×4 k-mesh, further k-points of its own for the field's response): 22 s on 16 vCPUs (AMD EPYC).", "pydefect, finite-size charge corrections, 19 runs: 2 to 3 s each on 4 vCPUs (AMD EPYC), summing to 45 s.", "Its runs, timed or not, include those on the perfect crystal, and any on an element, but not those behind its hull of competing phases."]}}